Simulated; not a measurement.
{"series": "Guests making the same hops into vacancies of amorphous Hf₄₁Si₁₁N₄₈, in which only the guest changes", "guest": "V", "host": "amorphous Hf₄₁Si₁₁N₄₈", "what": "One V atom on a site of Hf, hopping into a vacancy of that site's element beside it. A real glass needn't diffuse by vacancies, which can close up, above all when it's warm.", "method": "Plane-wave PAW DFT in our DFT code, in neutral cells at the host's own lattice, with a Gaussian smearing of 0.1 eV and no vibrational terms. r²SCAN relaxed the atoms to about 0.025 eV/Å, and ran climbing-image elastic bands to 0.06, at the one k-point (¼, ¼, ¼) and without the program's default test that a top has only one unstable direction. Its energies are single points with a search for lower electronic states, on a shifted 2×2×2 mesh, with a smooth cutoff centred on 510 eV, and are extrapolated to no smearing. PBEsol and RPBE have the same structures, scaled to the host's volume in that functional, with no relaxation or search of their own, so a very low barrier can come out negative. They start from r²SCAN's state, or for a foreign guest from V to Ni afresh, with a moment on it.", "search": "The learned potential PET-MAD-S 1.6 tried 24 random vacancies, each with up to three of its nearest like atoms. 21 stayed open at both ends of a hop with a barrier, and each took its easiest such hop. r²SCAN ran 12 of them for the host's own atom, and these are among those that it confirmed. So they aren't a fair sample of all its sites, and probably favour that atom over a guest. A guest starts from that atom's band. The potential also relaxed three bowed paths for it, and r²SCAN ran the lowest that went another way, if that was about as low. Other neighbours' hops, and the vacancy's way back round the guest, weren't tried.", "definitions": "The substitution energy is that of exchanging a host atom for the guest, with both elements as reservoirs. It and the binding count from any lower state to which the host relaxed once its atom was put back (host_settled_by_eV). A vacancy's formation energy is against its own element too. The binding is positive where the guest makes the vacancy cheaper to form. The barrier is the path's top over its start. The activation over the host's own atom is the guest's barrier, less that atom's on the same hop and less the binding. An element's reference is its crystal, relaxed in each functional: body-centred cubic V; hexagonal close-packed Hf. A rate is (kT/h) exp(−barrier/kT), with that prefactor assumed, for a guest that is already at the start. It ignores the hop back, and so is no rate of diffusion. Neighbours lie within 0.45 Å of the sum of the two covalent radii. Charges and volumes are Bader's, and are null where the program warned of unstable basins at or beside the guest, and for Be, whose charges proved erratic. Moments are Hirshfeld's, and in a host that is otherwise no magnet a small one on the cell alone may be an artefact. atoms_near lists those within 3.6 Å of the guest, by their x, y and z from it in Å. band is at the one k-point, and gives each image's distance of the guest from its start in Å, and its energy in eV. Of the other bands, an unfinished one was usually stopped as too high, so its top is no saddle, and one to no well ends under 0.05 eV below its top. band's_warnings are the program's own codes. estimated_change_at_a_relaxed_volume_eV comes from the pressures and the bulk modulus, and isn't included in any value.", "lab_check": "This sort of host hasn't been checked. In metallic glasses, changes between guests in the main method's mean activation over the host's own atom missed those in measured activation energies of diffusion by 105% of their size.", "known_errors": "Sites differ, and one guest's barriers in one host scatter by a median 60% of their mean. A missed path leaves a barrier too high. Twice as many bowed paths from another seed moved 48 barriers by a mean of 0.000 eV (0.0% of their mean size). Going from the one k-point to the mesh moved 1309 barriers of voids and vacancies by a mean of 0.05 eV (5% of their mean size), and a 3×3×3 mesh then moved 16 voids' barriers by a mean of 0.02 eV (1% of their mean size). VASP's r²SCAN, on the same structures, differed from 23 barriers by a mean of 0.005 eV (0.5% of their mean size). The test of a top's order left 13 voids' barriers unchanged, 12 of them in metallic glasses. Three more, in trial cells of nitrides, gave no comparison, as the repeat found a lower start. No larger cell was tried.", "the_host": {"cells": "3 periodic cells with no surface, chosen from four or five for a low energy and no strong Bragg peak, though so small a cell can be partly ordered or demixed. Learned potentials quenched them from the melt (NEP89, under 1 GPa, at about 600 K/ps; PET-MAD-S 1.6 at about 300 K/ps), with springs to keep hot anions from pairing. The learned PET-MAD-S 1.6 annealed each briefly and kept whichever of 430 or more local disturbances, swaps of unlike atoms among them, lowered it, and r²SCAN relaxed it to about zero stress. Such a glass can still settle further, and a deposited film can be more porous, less pure or crystalline.", "atoms_in_a_cell": {"Hf": 46, "N": 54, "Si": 12}, "in_r²SCAN_without_spin": {"density_g_cm3": 9.89, "one_cell's_rough_bulk_modulus_GPa": 170, "states_at_the_Fermi_level_per_eV_and_atom": 0.15, "mean_Bader_charges_e": {"Hf": 2.19, "N": -1.85, "Si": -0.09}}}, "over_the_hops": {"on_Hf_sites": {"substitution_energy_eV": {"count": 4, "mean": {"r²SCAN": 1.55, "PBEsol": 2.01, "RPBE": 1.67}, "r²SCAN's_range": [1.24, 1.7], "r²SCAN's_standard_error": 0.1, "methods'_agreement_beyond_0.05_eV": {"on_each_member's_sign": {"agree": 4, "disagree": 0}, "on_each_pair's_order": {"agree": 3, "disagree": 0, "too_close_to_tell": 3}}}, "binding_to_the_vacancy_eV": {"count": 4, "mean": {"r²SCAN": -0.42, "PBEsol": -0.41, "RPBE": -0.38}, "r²SCAN's_range": [-0.83, 0.09], "r²SCAN's_standard_error": 0.19, "methods'_agreement_beyond_0.05_eV": {"on_each_member's_sign": {"agree": 2, "disagree": 2}, "on_each_pair's_order": {"agree": 4, "disagree": 1, "too_close_to_tell": 1}}}, "barrier_eV": {"count": 4, "mean": {"r²SCAN": 1.03, "PBEsol": 1.03, "RPBE": 0.93}, "r²SCAN's_range": [0.38, 1.72], "r²SCAN's_standard_error": 0.29, "methods'_agreement_beyond_0.05_eV": {"on_each_member's_sign": {"agree": 4, "disagree": 0}, "on_each_pair's_order": {"agree": 5, "disagree": 0, "too_close_to_tell": 1}}}, "activation_over_the_host's_own_atom_eV": {"count": 4, "mean": {"r²SCAN": -0.36, "PBEsol": -0.34, "RPBE": -0.34}, "r²SCAN's_range": [-0.77, -0.22], "r²SCAN's_standard_error": 0.13, "methods'_agreement_beyond_0.05_eV": {"on_each_member's_sign": {"agree": 2, "disagree": 1, "too_close_to_tell": 1}, "on_each_pair's_order": {"agree": 3, "disagree": 0, "too_close_to_tell": 3}}}}}, "hops": [{"hop": 1, "cell": 1, "between_sites_of": "Hf", "barrier_eV": {"r²SCAN": 0.38, "PBEsol": 0.41, "RPBE": 0.36}, "substitution_energy_eV": {"r²SCAN": 1.62, "PBEsol": 2.09, "RPBE": 1.77}, "binding_to_the_vacancy_eV": {"r²SCAN": -0.58, "PBEsol": -0.74, "RPBE": -0.6}, "activation_over_the_host's_own_atom_eV": {"r²SCAN": -0.23, "PBEsol": -0.04, "RPBE": -0.19}, "barrier_of_the_host's_own_atom_eV": {"r²SCAN": 1.19, "PBEsol": 1.19, "RPBE": 1.15}, "vacancy's_formation_energy_with_no_guest_eV": {"r²SCAN": 2.81, "PBEsol": 3.36, "RPBE": 2.31}, "log10_of_the_hop's_rate_per_s": {"100 °C": {"r²SCAN": 7.7, "PBEsol": 7.4, "RPBE": 8.1, "spread": 0.7}, "400 °C": {"r²SCAN": 10.3, "PBEsol": 10.1, "RPBE": 10.5, "spread": 0.4}}, "in_r²SCAN": {"with_no_vacancy": {"distance_from_the_site_Å": 0.2, "neighbours": {"Hf": {"count": 8, "shortest_Å": 2.89, "mean_Å": 3.29}, "N": {"count": 5, "shortest_Å": 2.13, "mean_Å": 2.28}, "Si": {"count": 3, "shortest_Å": 2.55, "mean_Å": 2.84}}, "charge_e": 1.39, "volume_Å³": 10.1, "moment_μB": 2.0, "cell's_moment_μB": 2.1, "moment's_size_in_each_method_μB": {"r²SCAN": 2.0, "PBEsol": 1.5, "RPBE": 1.8}}, "at_the_start": {"neighbours": {"Hf": {"count": 6, "shortest_Å": 3.14, "mean_Å": 3.43}, "N": {"count": 5, "shortest_Å": 2.24, "mean_Å": 2.31}, "Si": {"count": 3, "shortest_Å": 2.61, "mean_Å": 2.77}}, "charge_e": 1.46, "volume_Å³": 10.8, "moment_μB": 2.2, "cell's_moment_μB": 2.8, "moment's_size_in_each_method_μB": {"r²SCAN": 2.2, "PBEsol": 1.9, "RPBE": 2.1}, "atoms_near": "N 0.91 -0.87 1.86; N 0.80 2.08 -0.29; N 1.24 -1.63 -1.04; N -1.12 1.33 1.53; N -0.52 0.78 -2.23; Si -2.25 -1.30 -0.25; Si -0.59 2.27 -1.39; Si 0.61 -2.92 -0.05; Hf -0.11 0.42 3.11; Hf 0.25 3.01 1.48; Hf 2.83 0.25 1.82; N 3.43 0.01 -0.14; Hf -2.82 0.04 2.06; Hf -1.29 -2.67 1.89; N 1.52 1.82 2.71"}, "at_the_top": {"neighbours": {"Hf": {"count": 5, "shortest_Å": 3.19, "mean_Å": 3.31}, "N": {"count": 4, "shortest_Å": 1.98, "mean_Å": 2.08}, "Si": {"count": 1, "shortest_Å": 2.76, "mean_Å": 2.76}}, "charge_e": 1.54, "volume_Å³": 11.8, "moment_μB": 2.2, "cell's_moment_μB": 2.6, "moment's_size_in_each_method_μB": {"r²SCAN": 2.3, "PBEsol": 2.0, "RPBE": 2.2}, "atoms_near": "N 0.20 -1.96 -0.25; N -1.48 0.61 -1.32; N -0.34 2.00 0.62; N 2.00 -0.13 0.72; Si -1.75 2.09 -0.46; N -0.21 -1.09 2.86; Hf 2.27 -2.20 0.43; N 1.02 2.18 -2.14; Hf 1.61 0.05 2.80; Si -0.52 -3.10 0.86; Hf 1.09 3.14 -0.37; Hf -0.52 0.97 -3.18; Hf -0.63 -2.73 -1.96; N 2.05 -0.49 -2.79"}, "moving_most_across_the_top": "the guest", "at_the_end": {"neighbours": {"Hf": {"count": 7, "shortest_Å": 2.98, "mean_Å": 3.31}, "N": {"count": 6, "shortest_Å": 2.17, "mean_Å": 2.24}, "Si": {"count": 1, "shortest_Å": 2.91, "mean_Å": 2.91}}, "charge_e": 1.55, "volume_Å³": 10.3, "moment_μB": 2.2, "cell's_moment_μB": 2.7, "moment's_size_in_each_method_μB": {"r²SCAN": 2.2, "PBEsol": 1.9, "RPBE": 2.1}}, "jump_Å": 2.54, "neighbours_left_behind": 9, "other_atoms_that_moved_over_1_Å": [], "band": [[0.0, 0.0], [0.4, 0.24], [1.0, 0.35], [1.5, 0.39], [1.9, 0.14], [2.5, -0.15], [2.5, -0.08], [2.5, -0.03]], "band's_warnings": ["neb_end_point"], "moved_with_spin": true, "rise_in_the_cell's_pressure_from_start_to_top_GPa": 0.75, "estimated_change_at_a_relaxed_volume_eV": {"barrier": 0.01}}}, {"hop": 2, "cell": 1, "between_sites_of": "Hf", "barrier_eV": {"r²SCAN": 1.21, "PBEsol": 1.39, "RPBE": 1.26}, "end_over_start_eV": {"r²SCAN": -0.48, "PBEsol": -0.76, "RPBE": -0.59}, "substitution_energy_eV": {"r²SCAN": 1.24, "PBEsol": 1.62, "RPBE": 1.33}, "binding_to_the_vacancy_eV": {"r²SCAN": 0.09, "PBEsol": -0.21, "RPBE": -0.06}, "activation_over_the_host's_own_atom_eV": {"r²SCAN": -0.23, "PBEsol": 0.24, "RPBE": -0.05}, "barrier_of_the_host's_own_atom_eV": {"r²SCAN": 1.35, "PBEsol": 1.35, "RPBE": 1.36}, "vacancy's_formation_energy_with_no_guest_eV": {"r²SCAN": 2.23, "PBEsol": 2.63, "RPBE": 1.91}, "log10_of_the_hop's_rate_per_s": {"100 °C": {"r²SCAN": -3.4, "PBEsol": -5.9, "RPBE": -4.1, "spread": 2.5}, "400 °C": {"r²SCAN": 4.1, "PBEsol": 2.8, "RPBE": 3.7, "spread": 1.3}}, "in_r²SCAN": {"with_no_vacancy": {"distance_from_the_site_Å": 0.1, "neighbours": {"Hf": {"count": 9, "shortest_Å": 2.99, "mean_Å": 3.18}, "N": {"count": 4, "shortest_Å": 2.11, "mean_Å": 2.3}, "Si": {"count": 2, "shortest_Å": 2.55, "mean_Å": 2.6}}, "charge_e": 1.08, "volume_Å³": 12.3, "moment_μB": 1.7, "cell's_moment_μB": 1.6, "moment's_size_in_each_method_μB": {"r²SCAN": 1.7, "PBEsol": 0.8, "RPBE": 1.3}}, "at_the_start": {"neighbours": {"Hf": {"count": 8, "shortest_Å": 3.01, "mean_Å": 3.18}, "N": {"count": 4, "shortest_Å": 2.07, "mean_Å": 2.33}, "Si": {"count": 2, "shortest_Å": 2.61, "mean_Å": 2.67}}, "charge_e": 1.19, "volume_Å³": 12.4, "moment_μB": 2.2, "cell's_moment_μB": 2.8, "moment's_size_in_each_method_μB": {"r²SCAN": 2.2, "PBEsol": 1.7, "RPBE": 2.0}, "atoms_near": "N -1.38 0.80 -1.32; N 1.15 1.78 -0.74; N -2.10 -1.21 0.45; N 2.34 -0.34 0.85; Si 1.01 -1.67 -1.74; Si -1.03 1.69 1.89; Hf -0.09 0.38 -2.98; Hf -0.84 2.81 -0.67; Hf 2.09 1.82 1.31; Hf -3.04 0.83 0.40; Hf -2.39 -1.43 -1.55; Hf 2.78 0.46 -1.51; Hf 2.29 -2.38 0.42; Hf -1.91 -1.12 2.62"}, "at_the_top": {"neighbours": {"Hf": {"count": 4, "shortest_Å": 2.97, "mean_Å": 3.13}, "N": {"count": 2, "shortest_Å": 2.08, "mean_Å": 2.12}, "Si": {"count": 1, "shortest_Å": 2.71, "mean_Å": 2.71}}, "charge_e": 1.19, "volume_Å³": 14.1, "moment_μB": 2.5, "cell's_moment_μB": 2.9, "moment's_size_in_each_method_μB": {"r²SCAN": 2.5, "PBEsol": 2.2, "RPBE": 2.4}, "atoms_near": "N 1.99 0.33 -0.48; N -0.65 -0.66 1.96; Si -1.29 2.33 0.45; N -2.78 -0.42 -0.85; N 1.48 -2.42 0.85; Hf -2.62 -0.44 1.33; Hf 2.01 -1.83 -1.19; Hf 1.68 2.52 -0.17; Si 0.46 -0.81 -2.97; Si 1.05 1.85 2.76; Hf 0.37 -2.30 2.69"}, "moving_most_across_the_top": "the guest", "at_the_end": {"neighbours": {"Hf": {"count": 6, "shortest_Å": 2.91, "mean_Å": 3.12}, "N": {"count": 4, "shortest_Å": 2.02, "mean_Å": 2.13}, "Si": {"count": 1, "shortest_Å": 2.52, "mean_Å": 2.52}}, "charge_e": 1.38, "volume_Å³": 11.1, "moment_μB": 1.7, "cell's_moment_μB": 1.3, "moment's_size_in_each_method_μB": {"r²SCAN": 1.7, "PBEsol": 1.0, "RPBE": 1.3}}, "jump_Å": 3.35, "neighbours_left_behind": 11, "other_atoms_that_moved_over_1_Å": [], "band": [[0.0, 0.0], [0.1, 0.02], [0.1, 0.21], [0.5, 0.49], [1.1, 0.94], [1.7, 1.24], [2.3, 0.43], [2.7, 0.02], [2.8, -0.2], [3.2, -0.28], [3.4, -0.44]], "moved_with_spin": true, "rise_in_the_cell's_pressure_from_start_to_top_GPa": 0.12, "estimated_change_at_a_relaxed_volume_eV": {"barrier": 0.0}}}, {"hop": 3, "cell": 2, "between_sites_of": "Hf", "barrier_eV": {"r²SCAN": 1.72, "PBEsol": 1.9, "RPBE": 1.57}, "end_over_start_eV": {"r²SCAN": -0.26, "PBEsol": -0.04, "RPBE": 0.05}, "substitution_energy_eV": {"r²SCAN": 1.7, "PBEsol": 2.16, "RPBE": 1.79}, "binding_to_the_vacancy_eV": {"r²SCAN": -0.36, "PBEsol": 0.1, "RPBE": -0.15}, "activation_over_the_host's_own_atom_eV": {"r²SCAN": -0.77, "PBEsol": -0.93, "RPBE": -0.82}, "barrier_of_the_host's_own_atom_eV": {"r²SCAN": 2.84, "PBEsol": 2.73, "RPBE": 2.54}, "log10_of_the_hop's_rate_per_s": {"100 °C": {"r²SCAN": -10.3, "PBEsol": -12.8, "RPBE": -8.3, "spread": 4.5}, "400 °C": {"r²SCAN": 0.3, "PBEsol": -1.1, "RPBE": 1.4, "spread": 2.5}}, "in_r²SCAN": {"with_no_vacancy": {"distance_from_the_site_Å": 0.1, "neighbours": {"Hf": {"count": 7, "shortest_Å": 3.14, "mean_Å": 3.36}, "N": {"count": 4, "shortest_Å": 2.03, "mean_Å": 2.24}, "Si": {"count": 2, "shortest_Å": 2.59, "mean_Å": 2.7}}, "charge_e": 1.43, "volume_Å³": 11.3, "moment_μB": 1.9, "cell's_moment_μB": 2.2, "moment's_size_in_each_method_μB": {"r²SCAN": 1.9, "PBEsol": 1.5, "RPBE": 1.7}}, "at_the_start": {"neighbours": {"Hf": {"count": 5, "shortest_Å": 3.17, "mean_Å": 3.32}, "N": {"count": 3, "shortest_Å": 1.84, "mean_Å": 1.93}, "Si": {"count": 2, "shortest_Å": 2.57, "mean_Å": 2.7}}, "charge_e": 1.65, "volume_Å³": 10.2, "moment_μB": 0.9, "cell's_moment_μB": 0.7, "moment's_size_in_each_method_μB": {"r²SCAN": 0.9, "PBEsol": 0.5, "RPBE": 0.8}, "atoms_near": "N -1.81 0.10 0.26; N 0.26 1.13 -1.56; N 0.47 -1.94 0.22; Si 1.35 1.67 1.43; Si 0.25 -0.03 2.80; N 2.29 -0.87 -1.76; Hf -2.24 0.47 2.19; Hf 1.28 2.81 -1.00; Hf 1.13 0.22 -3.16; Hf 2.53 -2.22 -0.18; Hf -3.04 -1.59 -0.05"}, "at_the_top": {"neighbours": {"Hf": {"count": 5, "shortest_Å": 2.88, "mean_Å": 3.39}, "N": {"count": 2, "shortest_Å": 1.8, "mean_Å": 1.84}, "Si": {"count": 1, "shortest_Å": 2.53, "mean_Å": 2.53}}, "charge_e": 1.46, "volume_Å³": 13.7, "moment_μB": 1.6, "cell's_moment_μB": 1.6, "moment's_size_in_each_method_μB": {"r²SCAN": 1.6, "PBEsol": 1.3, "RPBE": 1.5}, "atoms_near": "N -1.48 -0.94 0.38; N 0.81 0.31 -1.67; Si 1.96 0.54 1.50; Hf 2.06 1.78 -0.95; Hf -1.75 -0.74 2.39; N 0.56 2.99 -0.27; Si 0.80 -1.29 2.79"}, "moving_most_across_the_top": "the guest", "at_the_end": {"neighbours": {"Hf": {"count": 7, "shortest_Å": 2.96, "mean_Å": 3.26}, "N": {"count": 5, "shortest_Å": 1.87, "mean_Å": 2.21}}, "charge_e": 1.59, "volume_Å³": 10.2, "moment_μB": 1.7, "cell's_moment_μB": 1.8, "moment's_size_in_each_method_μB": {"r²SCAN": 1.7, "PBEsol": 1.4, "RPBE": 1.6}}, "jump_Å": 2.9, "neighbours_left_behind": 6, "other_atoms_that_moved_over_1_Å": ["Hf 1.3", "N 1.0"], "band": [[0.0, 0.0], [0.5, 0.72], [1.4, 1.69], [1.9, 1.22], [2.4, 0.73], [2.8, 0.31], [2.8, 0.28], [2.9, -0.04], [2.9, -0.27]], "moved_with_spin": true, "rise_in_the_cell's_pressure_from_start_to_top_GPa": 0.87, "estimated_change_at_a_relaxed_volume_eV": {"barrier": -0.04}}, "notes_on_the_results": {"doubts": ["At the end, a host atom lies over 1 Å from its place in the hop of the host's own atom."]}}, {"hop": 4, "cell": 3, "between_sites_of": "Hf", "barrier_eV": {"r²SCAN": 0.79, "PBEsol": 0.41, "RPBE": 0.54}, "end_over_start_eV": {"r²SCAN": 0.37, "PBEsol": 0.27, "RPBE": 0.24}, "substitution_energy_eV": {"r²SCAN": 1.62, "PBEsol": 2.18, "RPBE": 1.78}, "binding_to_the_vacancy_eV": {"r²SCAN": -0.83, "PBEsol": -0.79, "RPBE": -0.72}, "activation_over_the_host's_own_atom_eV": {"r²SCAN": -0.22, "PBEsol": -0.62, "RPBE": -0.29}, "barrier_of_the_host's_own_atom_eV": {"r²SCAN": 1.84, "PBEsol": 1.82, "RPBE": 1.55}, "vacancy's_formation_energy_with_no_guest_eV": {"r²SCAN": 2.15, "PBEsol": 2.54, "RPBE": 1.77}, "log10_of_the_hop's_rate_per_s": {"100 °C": {"r²SCAN": 2.2, "PBEsol": 7.3, "RPBE": 5.6, "spread": 5.1}, "400 °C": {"r²SCAN": 7.2, "PBEsol": 10.0, "RPBE": 9.1, "spread": 2.8}}, "in_r²SCAN": {"with_no_vacancy": {"distance_from_the_site_Å": 0.1, "neighbours": {"Hf": {"count": 10, "shortest_Å": 3.07, "mean_Å": 3.21}, "N": {"count": 6, "shortest_Å": 1.99, "mean_Å": 2.24}}, "charge_e": 1.47, "volume_Å³": 10.1, "moment_μB": 2.0, "cell's_moment_μB": 1.4, "moment's_size_in_each_method_μB": {"r²SCAN": 2.0, "PBEsol": 1.7, "RPBE": 1.9}}, "at_the_start": {"neighbours": {"Hf": {"count": 9, "shortest_Å": 3.0, "mean_Å": 3.24}, "N": {"count": 6, "shortest_Å": 1.99, "mean_Å": 2.23}}, "charge_e": 1.69, "volume_Å³": 9.4, "moment_μB": 1.7, "cell's_moment_μB": 1.9, "moment's_size_in_each_method_μB": {"r²SCAN": 1.7, "PBEsol": 1.5, "RPBE": 1.6}, "atoms_near": "N 1.14 -1.41 -0.82; N -1.87 1.00 -0.40; N 0.61 1.20 -1.77; N -0.37 -0.91 2.02; N -1.39 -1.86 -0.44; N 2.10 0.27 1.15; N 0.23 2.33 1.73; Hf 0.88 0.66 2.80; Hf 2.27 -0.11 -2.09; Hf 2.52 -1.73 0.69; Hf -3.00 -0.68 -0.80; Hf -1.45 1.37 -2.59; Hf -1.66 2.64 1.04; Hf 0.05 -2.86 -1.75; Hf -0.82 -3.04 1.20; Hf -2.36 -0.61 2.46"}, "at_the_top": {"neighbours": {"Hf": {"count": 6, "shortest_Å": 2.96, "mean_Å": 3.17}, "N": {"count": 3, "shortest_Å": 1.95, "mean_Å": 1.97}, "Si": {"count": 1, "shortest_Å": 2.68, "mean_Å": 2.68}}, "charge_e": 1.56, "volume_Å³": 10.8, "moment_μB": 1.6, "cell's_moment_μB": 1.5, "moment's_size_in_each_method_μB": {"r²SCAN": 1.6, "PBEsol": 1.3, "RPBE": 1.5}, "atoms_near": "N 1.32 -0.96 1.07; N -0.11 -0.11 -1.97; N -0.59 0.83 1.72; Si 0.58 2.61 -0.14; N -2.64 -0.36 -0.46; N 0.31 -2.79 -0.93; Hf 0.07 -0.86 2.83; Hf -2.55 1.20 1.00; Hf 1.48 -1.50 -2.19; Hf 1.03 1.60 -2.49; Hf -2.24 -0.06 -2.57; Hf 1.60 -3.07 0.58; N -1.09 -2.52 2.21"}, "moving_most_across_the_top": "the guest", "at_the_end": {"neighbours": {"Hf": {"count": 7, "shortest_Å": 2.98, "mean_Å": 3.27}, "N": {"count": 4, "shortest_Å": 1.9, "mean_Å": 2.1}, "Si": {"count": 1, "shortest_Å": 2.69, "mean_Å": 2.69}}, "charge_e": 1.57, "volume_Å³": 10.4, "moment_μB": 1.6, "cell's_moment_μB": 1.7, "moment's_size_in_each_method_μB": {"r²SCAN": 1.6, "PBEsol": 1.3, "RPBE": 1.5}}, "jump_Å": 2.78, "neighbours_left_behind": 10, "other_atoms_that_moved_over_1_Å": [], "band": [[0.0, 0.0], [0.5, 0.08], [0.9, 0.4], [1.6, 0.77], [2.2, 0.43], [2.4, 0.3], [2.5, 0.4], [2.8, 0.38]], "band's_warnings": ["neb_electronic_states", "neb_end_point"], "moved_with_spin": true, "rise_in_the_cell's_pressure_from_start_to_top_GPa": -0.25, "estimated_change_at_a_relaxed_volume_eV": {"barrier": -0.01}}}], "run_times": ["r²SCAN relaxations and elastic bands in our DFT code, for a hop into a vacancy, 3 runs (111 atoms): 30 to 61 s each on one H200.", "searches for lower electronic states, and single points in r²SCAN, PBEsol and RPBE, in our DFT code, 4 runs (111 atoms): 88 to 155 s each on one H200.", "a search for paths on the learned potential PET-MAD-S 1.6, 4 runs (111 atoms): 587 to 910 s each on 4 vCPUs (AMD EPYC).", "r²SCAN relaxations and elastic bands in our DFT code, for a hop into a vacancy, 5 runs (111 atoms): 57 to 117 s each on one H100.", "searches for lower electronic states, and single points in r²SCAN, PBEsol and RPBE, in our DFT code, 11 runs (111 to 112 atoms): 35 to 162 s each on one H100.", "r²SCAN relaxations in our DFT code, of a guest on the host's site, 4 runs (112 atoms): 402 to 587 s each on 8 vCPUs (AMD EPYC 9755).", "r²SCAN relaxation of an element's crystal in our DFT code, 2 runs (1 to 2 atoms): 10 to 15 s each on 8 vCPUs (AMD EPYC).", "PBEsol relaxation of an element's crystal in our DFT code, 2 runs (1 to 2 atoms): 8 to 10 s each on 8 vCPUs (AMD EPYC).", "RPBE relaxation of an element's crystal in our DFT code, 2 runs (1 to 2 atoms): 8 to 11 s each on 8 vCPUs (AMD EPYC)."]}